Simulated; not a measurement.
{"reaction": "[Fe(H₂O)₆]³⁺ + C₅H₁₀NO₂S⁻ ⇌ [Fe(C₅H₁₁NO₂S)(OH)(H₂O)₄]²⁺ + H₂O", "what": "Binding of C₅H₁₀NO₂S⁻, to give Fe(III) with 1 × L-methioninate, at a net charge of +2", "ligand": {"name": "L-methioninate", "as_a_neutral_molecule": "C₅H₁₁NO₂S", "SMILES_without_its_movable_protons,_and_with_its_donors_numbered": "[NH2:1][C@@H](CC[S:4]C)C([O-:2])=[O:3]"}, "about": "An equilibrium in water at 25 °C and infinite dilution, of the sort that decides what wet etches, cleans and polishes dissolve and keep in solution. A complex here has one central atom, and is given in its lowest form found, with whatever number of bound waters that has. Ions and ligands are crossed to fill series, so many of these species would really precipitate, polymerise or react further, or form too slowly to be seen, and none of that is considered.", "series": ["Binding of C₅H₁₀NO₂S⁻, to give M(III) with 1 × L-methioninate, at a net charge of +2", "Binding of L, with a charge of −1, to give Fe(III) with 1 × L, at a net charge of +2", "Binding of C₅H₁₀NO₂S⁻, to give Fe(III) with n × L-methioninate, at a net charge of +3 − n"], "method": {"solvent": "There are two models of the water, both inside a continuum. The fuller one gives each solute 12 explicit outer waters, beyond any that are bound to its centre. The other has no outer waters. The continuum has no hydrogen bonds, and hydrates small or highly charged ions too weakly, so without outer waters a reaction that neutralises charge is often too favourable by many powers of ten.", "structures": "The learned potential OrbMol-v2, with a cheap continuum and corrections from DFT, searched the number of bound waters, the donors, the protons' places, the shape and the conformation. The lowest forms were then relaxed in B3LYP-D4 by PySCF, in C-PCM water with SMD's radii, with def2-SVP on H to F, def2-TZVP on heavier atoms (less the main groups' f functions), and diffuse functions on N, chalcogens and halogens. They were ranked by their free energy in ωB97M-V, the main method, less 8 kJ/mol for each bound water, which is our estimate of its gain from outer waters. The lowest was given outer waters, as were any close second and any likely form with one or two more bound waters, which may last only among outer ones. The lowest of those was then taken, by that method and the potential's vibrations, or by DFT's own where those were in doubt. It's used in every method. The model with no outer waters uses the form from which that cluster was begun, which needn't be its own lowest. Except under its clusters, a species is described below as it is with no outer waters.", "outer_waters": "The learned potential searched about 250 arrangements of the outer waters on that form, and B3LYP-D4 relaxed the whole of the likeliest cluster in which the solute keeps its protons and ligands. Its vibrations are from one-sided differences of DFT's forces, less the potential's estimate of their anharmonic error. A solute X has the chemical potential of X(H₂O)₁₂, less that of (H₂O)₁₂ at a twelfth of the liquid's concentration. One minimum so stands for the liquid's many arrangements. Bound waters may come off as it relaxes, which leaves more than 12 outer ones, and those further ones are subtracted at water's own chemical potential. The solute's conformation isn't searched again among the waters, so it may keep an inner hydrogen bond that they would really open. A free ligand, or an ion with only water's ligands, usually has the mean of two or three independent searches. Any CCSD(T) value with outer waters is ωB97M-V's, plus what CCSD(T) changes in the reaction without them, in which each proton is for this counted as H₃O⁺ less H₂O. There is none if a species has another form among the waters.", "free_energies": "All methods share the terms for nuclear motion: a rigid rotor with B3LYP-D4's unscaled harmonic vibrations, from differences of its forces, with Grimme's free-rotor entropy for modes under about 100 cm⁻¹. Small imaginary wavenumbers, which waters' nearly free turns often give, count as real. The terms include the spin's multiplicity and the symmetry number, which for a complex and its clusters is that of its donors on the nearest ideal polyhedron, halved if it's chiral and its ligand isn't. A linear complex has the whole molecule's, if that is larger. Other forms, conformers and orbital degeneracy aren't counted. Solutes are at 1 mol/L, and water is the pure liquid.", "stand_ins": "So it searched again, with a closed-shell element standing in for the centre, for the forms of [Fe(C₅H₁₁NO₂S)(OH)(H₂O)₄]²⁺. DFT relaxed both results with the real element, and the second was taken if it was clearly lower or a new form.", "energies": "Final energies are single points by PySCF, in the def2-TZVPD basis with density fitting, in SMD's continuum of water at 25 °C, with SMD18's radii for Br and I and at least 2 Å for each metal. Elements past Kr have def2's scalar-relativistic core potentials, and there is no other relativity, no spin–orbit coupling and no counterpoise correction. The second continuum is C-PCM, with 1.2 times the van der Waals radii (1.32 Å for H, and at least 2.4 Å for metals) and no surface tensions. The values in a vacuum are on the same structures. There most ions with two or more negative charges don't bind their last electrons, which only the basis holds in. Open shells are unrestricted. Several fillings of the centre's open shell were tried where its levels lie close.", "water": "With outer waters, a water molecule's chemical potential is the step from (H₂O)₁₂ to (H₂O)₁₃, by the means of about 16 searches of each. Without them, it's that of one molecule in the continuum, at 55.34 mol/L.", "properties": "Charges, spins and Wiberg's bond orders are of ωB97M-V's orbitals in SMD, in intrinsic atomic orbitals that are built on the free atoms' Hartree–Fock orbitals. The frontier levels are that calculation's too, where the lowest empty one is often a diffuse state, and the dipole is about the centre of mass.", "tests": "Of 464 species that were searched again with twice the starts, 13 came out over 14 kJ/mol lower with outer waters, which is 2.5 powers of ten in a constant, and 13 as much higher. The largest fall was 25 kJ/mol. Of 925 searches of outer waters on ions that had several, 1 ended over 25 kJ/mol above their middle one, or the lower of two. Such a stray is left out, but wouldn't be noticed in a complex with a ligand, which nearly always has only one. In 189 reactions with no outer waters, ωB97M-V/def2-QZVPPD was 2.9 kJ/mol from the main method on average (4.2% of their free energies' mean size). In 189 reactions with no outer waters, ωB97M-V by Psi4 was 0.9 kJ/mol from the main method on average (1.3% of their free energies' mean size).", "runs": "The runs below include those on rival forms, whose warnings needn't apply to the forms that are used."}, "results": [{"model": "with 12 outer waters", "equation": "[Fe(H₂O)₆]³⁺ + C₅H₁₀NO₂S⁻ ⇌ [Fe(C₅H₁₁NO₂S)(OH)(H₂O)₄]²⁺ + H₂O", "known_error": "Against 553 binding constants that were measured, or follow from measured constants, ωB97M-V's values with 12 outer waters were 2.5 powers of ten off on average (50% of their mean size), with a mean error of +1.8. The other methods' average misses were: PBE0-D3(BJ) 3.3, r²SCAN-D4 2.9, CCSD(T) 2.5 (on 131). Between like-charged cases that differ only in the ion or the ligand, the 2741 changes were off by 67% of their measured mean size, and 92% of the 1754 of a power of ten or more had the right sign. Within one oxidation state, the 2708 changes were off by 67% of their measured mean size, and 92% of the 1736 of a power of ten or more had the right sign. The check of ωB97M-V, whose marks were 2 powers of ten, 50% and 85%, was missed. For the 172 with a ligand that we class, like this one, as binding by two donors, the mean error was +2.3, with a standard deviation of 1.8. For the 51 with this case's charges, the mean error was +0.3, with a standard deviation of 2.1. For the 19 with this ion, the mean error was +2.4, with a standard deviation of 4.2. For the 4 with this ligand, the mean error was +4.0.", "scatter": "Independent searches of one solute's outer waters scatter by about 6 kJ/mol, which here is a standard deviation of about 1.3 in the value.", "log₁₀ K of binding": {"ωB97M-V": 9.1, "PBE0-D3(BJ)": 10.3, "r²SCAN-D4": 9.9}, "agreement": "The 3 methods agree in sign, and span 1.2, or 13% of ωB97M-V's value. They share the structures and the model of the water, whose errors aren't in that spread."}, {"model": "with no outer waters", "equation": "[Fe(H₂O)₆]³⁺ + C₅H₁₀NO₂S⁻ ⇌ [Fe(C₅H₁₁NO₂S)(OH)(H₂O)₄]²⁺ + H₂O", "known_error": "Against 553 binding constants that were measured, or follow from measured constants, ωB97M-V's values with no outer waters were 9.3 powers of ten off on average (185% of their mean size), with a mean error of +9.3. The other methods' average misses were: PBE0-D3(BJ) 10.0, r²SCAN-D4 10.1, LC-ωPBE-D3(BJ) 10.4, CCSD(T) 9.1 (on 188). Between like-charged cases that differ only in the ion or the ligand, the 2741 changes were off by 121% of their measured mean size, and 93% of the 1754 of a power of ten or more had the right sign. Within one oxidation state, the 2708 changes were off by 120% of their measured mean size, and 93% of the 1736 of a power of ten or more had the right sign. The check of ωB97M-V, whose marks were 2 powers of ten, 50% and 85%, was missed. For the 172 with a ligand that we class, like this one, as binding by two donors, the mean error was +9.8, with a standard deviation of 4.6. For the 51 with this case's charges, the mean error was +10.5, with a standard deviation of 5.4. For the 19 with this ion, the mean error was +18.2, with a standard deviation of 9.7. For the 4 with this ligand, the mean error was +11.3.", "log₁₀ K of binding": {"ωB97M-V": 22.6, "PBE0-D3(BJ)": 25.1, "r²SCAN-D4": 26.0, "LC-ωPBE-D3(BJ)": 24.7}, "agreement": "The 4 methods agree in sign, and span 3.4, or 15% of ωB97M-V's value. They share the structures and the model of the water, whose errors aren't in that spread.", "in_another_continuum": {"ωB97M-V in C-PCM": 35.5}}], "free_energy's_parts_kJ_per_mol": {"ωB97M-V energy in a vacuum": -1525.1, "ωB97M-V SMD solvation": 1369.4, "B3LYP-D4 nuclear motion, with spin and symmetry": 26.7, "total with no outer waters": -129.0, "ωB97M-V change to the model with outer waters": 77.1, "total with 12 outer waters": -51.9}, "species": [{"species": "[Fe(H₂O)₆]³⁺", "spin": "sextet", "spins_tried": ["sextet"], "ωB97M-V_⟨S²⟩": 8.754, "coordination_number": 6, "shape": "octahedral", "bonds_to_the_centre": [{"donor": "H₂O", "B3LYP-D4_lengths_Å": [2.031, 2.032, 2.033, 2.034, 2.035, 2.036], "ωB97M-V_bond_orders": [0.27, 0.26, 0.27, 0.27, 0.27, 0.27]}], "ωB97M-V_charges_e": {"Fe": 2.03, "H₂O, on average": 0.16}, "ωB97M-V_spin_on_the_centre": 4.42, "most_positive_proton": {"on": "O", "ωB97M-V_charge_e": 0.46, "B3LYP-D4_bond_length_Å": 0.974}, "ωB97M-V_levels_eV": {"highest filled": -12.939, "lowest empty": -2.692}, "ωB97M-V_dipole_D": 3.85, "ωB97M-V_SMD_solvation_energy_kJ_per_mol": -1959.8, "B3LYP-D4_zero_point_energy_kJ_per_mol": 389.2, "symmetry_number": 24, "searched": {"relaxations by the learned potential": 264, "constitutions ranked by DFT": 7, "forms that DFT began to relax": 4}, "its_clusters_with_outer_waters": [{"hydrogen_bonds_given_to_the_outer_waters": 12, "hydrogen_bonds_taken_from_them": 2, "ωB97M-V_charge_on_them_e": 1.03, "B3LYP-D4_bonds_to_the_centre_Å": {"H₂O": [2.023, 2.024, 2.038, 2.044, 2.055, 2.057]}, "ωB97M-V_chemical_potential_less_that_with_no_outer_waters_kJ_per_mol": -102.1}, {"hydrogen_bonds_given_to_the_outer_waters": 12, "hydrogen_bonds_taken_from_them": 1, "ωB97M-V_charge_on_them_e": 1.04, "B3LYP-D4_bonds_to_the_centre_Å": {"H₂O": [2.01, 2.022, 2.025, 2.03, 2.066, 2.083]}, "ωB97M-V_chemical_potential_less_that_with_no_outer_waters_kJ_per_mol": -101.3}, {"hydrogen_bonds_given_to_the_outer_waters": 12, "hydrogen_bonds_taken_from_them": 1, "ωB97M-V_charge_on_them_e": 1.06, "B3LYP-D4_bonds_to_the_centre_Å": {"H₂O": [2.021, 2.022, 2.025, 2.046, 2.066, 2.074]}, "ωB97M-V_chemical_potential_less_that_with_no_outer_waters_kJ_per_mol": -102.6}]}, {"species": "C₅H₁₀NO₂S⁻", "spin": "singlet", "most_positive_proton": {"on": "N", "ωB97M-V_charge_e": 0.291, "B3LYP-D4_bond_length_Å": 1.022}, "ωB97M-V_most_negative_donor's_charge_e": -0.79, "ωB97M-V_levels_eV": {"highest filled": -8.409, "lowest empty": 1.007}, "ωB97M-V_dipole_D": 12.91, "ωB97M-V_SMD_solvation_energy_kJ_per_mol": -296.2, "B3LYP-D4_zero_point_energy_kJ_per_mol": 399.1, "symmetry_number": 1, "searched": {"relaxations by the learned potential": 220, "constitutions ranked by DFT": 1, "forms that DFT began to relax": 5}, "its_clusters_with_outer_waters": [{"hydrogen_bonds_given_to_the_outer_waters": 0, "hydrogen_bonds_taken_from_them": 6, "ωB97M-V_charge_on_them_e": -0.46, "ωB97M-V_chemical_potential_less_that_with_no_outer_waters_kJ_per_mol": -16.5}, {"hydrogen_bonds_given_to_the_outer_waters": 0, "hydrogen_bonds_taken_from_them": 7, "ωB97M-V_charge_on_them_e": -0.49, "ωB97M-V_chemical_potential_less_that_with_no_outer_waters_kJ_per_mol": -12.9}, {"hydrogen_bonds_given_to_the_outer_waters": 0, "hydrogen_bonds_taken_from_them": 7, "ωB97M-V_charge_on_them_e": -0.49, "ωB97M-V_chemical_potential_less_that_with_no_outer_waters_kJ_per_mol": -20.0}]}, {"species": "[Fe(C₅H₁₁NO₂S)(OH)(H₂O)₄]²⁺", "spin": "sextet", "spins_tried": ["sextet"], "ωB97M-V_⟨S²⟩": 8.757, "coordination_number": 6, "shape": "octahedral", "opposite_each_other": ["H₂O and H₂O", "H₂O and H₂O", "OH and carboxyl O of C₅H₁₁NO₂S"], "bonds_to_the_centre": [{"donor": "carboxyl O of C₅H₁₁NO₂S", "B3LYP-D4_lengths_Å": [2.052], "ωB97M-V_bond_orders": [0.22]}, {"donor": "OH", "B3LYP-D4_lengths_Å": [1.835], "ωB97M-V_bond_orders": [0.68]}, {"donor": "H₂O", "B3LYP-D4_lengths_Å": [2.077, 2.115, 2.123, 2.13], "ωB97M-V_bond_orders": [0.24, 0.21, 0.2, 0.2]}], "ωB97M-V_charges_e": {"Fe": 1.91, "C₅H₁₁NO₂S": 0.27, "H₂O, on average": 0.1, "OH": -0.57}, "ωB97M-V_spin_on_the_centre": 4.31, "the_ligands'_movable_protons_are_on": {"amine N": 1}, "most_positive_proton": {"on": "O", "ωB97M-V_charge_e": 0.444, "B3LYP-D4_bond_length_Å": 0.972}, "ωB97M-V_levels_eV": {"highest filled": -8.999, "lowest empty": -1.332}, "ωB97M-V_dipole_D": 12.99, "ωB97M-V_SMD_solvation_energy_kJ_per_mol": -855.8, "B3LYP-D4_zero_point_energy_kJ_per_mol": 734.5, "symmetry_number": 4, "searched": {"relaxations by the learned potential": 792, "constitutions ranked by DFT": 96, "forms that DFT began to relax": 22}, "other_forms": [{"form": "[Fe(C₅H₁₁NO₂S)(OH)(H₂O)₃]²⁺", "spin": "sextet", "shape": "octahedral", "donors": {"thioether S of C₅H₁₁NO₂S": 1, "carboxyl O of C₅H₁₁NO₂S": 1, "OH": 1, "H₂O": 3}, "the_ligands'_movable_protons_are_on": {"amine N": 1}, "free_energy_above_it_with_no_outer_waters_kJ_per_mol": {"ωB97M-V": -1.2, "PBE0-D3(BJ)": -1.8, "r²SCAN-D4": -5.6, "LC-ωPBE-D3(BJ)": -7.1}}, {"form": "[Fe(C₅H₁₁NO₂S)(OH)(H₂O)₂]²⁺", "spin": "sextet", "shape": "octahedral", "donors": {"amine N of C₅H₁₁NO₂S": 1, "thioether S of C₅H₁₁NO₂S": 1, "carboxyl O of C₅H₁₁NO₂S": 1, "H₂O": 2, "OH": 1}, "the_ligands'_movable_protons_are_on": {"carboxyl O": 1}, "free_energy_above_it_with_no_outer_waters_kJ_per_mol": {"ωB97M-V": 6.8, "PBE0-D3(BJ)": 5.2, "r²SCAN-D4": 11.5, "LC-ωPBE-D3(BJ)": -6.2}}, {"form": "[Fe(C₅H₁₀NO₂S)(H₂O)₄]²⁺", "spin": "sextet", "shape": "pentagonal bipyramidal", "donors": {"amine N of C₅H₁₀NO₂S": 1, "thioether S of C₅H₁₀NO₂S": 1, "carboxyl O of C₅H₁₀NO₂S": 1, "H₂O": 4}, "free_energy_above_it_with_no_outer_waters_kJ_per_mol": {"ωB97M-V": 21.5, "PBE0-D3(BJ)": 21.1, "r²SCAN-D4": 21.7, "LC-ωPBE-D3(BJ)": 14.9}}], "B3LYP-D4_harmonic_wavenumbers_cm⁻¹": "14 26 33 45 65 71 79 91 98 112 128 139 151 156 164 167 172 185 187 196 200 204 232 263 276 278 308 324 337 352 357 407 414 423 429 444 463 490 549 602 614 622 638 642 665 673 716 770 819 871 910 947 971 990 1003 1035 1081 1102 1137 1214 1254 1293 1316 1334 1373 1387 1410 1415 1430 1438 1443 1480 1567 1570 1572 1573 1574 1581 1633 3016 3037 3058 3059 3107 3116 3122 3144 3151 3164 3439 3497 3732 3733 3736 3776 3789 3810 3811 3812", "B3LYP-D4_atoms_Å": "Fe 0.000 0.000 0.000; N -3.333 -2.287 2.194; C -3.265 -0.929 2.814; C -2.882 -1.022 4.296; C -3.990 -1.526 5.224; S -4.574 -3.240 4.962; C -3.093 -4.188 5.414; C -2.279 -0.056 2.033; O -2.263 1.165 2.274; O -1.531 -0.660 1.195; H -2.398 -2.714 2.133; H -3.721 -2.256 1.242; H -4.264 -0.481 2.710; H -1.967 -1.627 4.398; H -2.624 -0.004 4.625; H -3.658 -1.441 6.269; H -4.893 -0.906 5.108; H -2.255 -3.969 4.738; H -2.806 -3.970 6.453; H -3.359 -5.251 5.325; O 0.197 -2.077 -0.426; O 1.200 -0.275 1.730; O -1.487 0.194 -1.491; O 1.409 0.455 -1.084; O -0.428 1.941 0.601; H -3.935 -2.903 2.781; H -0.589 -2.614 -0.224; H 0.452 -2.301 -1.337; H 0.833 -0.871 2.405; H 2.111 -0.573 1.569; H -2.286 -0.345 -1.363; H -1.198 0.042 -2.406; H 2.022 -0.200 -1.454; H 0.319 2.428 0.989; H -1.132 1.850 1.317", "forms_compared_with_outer_waters": {"about": "Each is from its own search, and as DFT left it. Their free energies are by ωB97M-V and the learned potential's vibrations, and are unsure by about 10 kJ/mol. ", "forms": [{"form": "[Fe(C₅H₁₁NO₂S)(OH)(H₂O)₄]²⁺", "spin": "sextet", "shape": "octahedral", "donors": {"carboxyl O of C₅H₁₁NO₂S": 1, "H₂O": 4, "OH": 1}, "the_ligands'_movable_protons_are_on": {"amine N": 1}, "free_energy_kJ_per_mol": 0}, {"form": "[Fe(C₅H₁₁NO₂S)(OH)(H₂O)₃]²⁺", "spin": "sextet", "shape": "octahedral", "donors": {"thioether S of C₅H₁₁NO₂S": 1, "carboxyl O of C₅H₁₁NO₂S": 1, "OH": 1, "H₂O": 3}, "the_ligands'_movable_protons_are_on": {"amine N": 1}, "free_energy_kJ_per_mol": 17}]}, "its_clusters_with_outer_waters": [{"hydrogen_bonds_given_to_the_outer_waters": 10, "hydrogen_bonds_taken_from_them": 3, "ωB97M-V_charge_on_them_e": 0.55, "B3LYP-D4_bonds_to_the_centre_Å": {"carboxyl O of C₅H₁₁NO₂S": [2.023], "OH": [1.899], "H₂O": [2.068, 2.08, 2.081, 2.139]}, "ωB97M-V_chemical_potential_less_that_with_no_outer_waters_kJ_per_mol": -50.4}], "the_first_cluster's_B3LYP-D4_atoms_Å": "Fe 0.000 0.000 0.000; N -3.379 -2.369 1.671; C -2.831 -1.699 2.884; C -2.401 -2.715 3.950; C -3.541 -3.398 4.707; S -4.671 -4.459 3.736; C -3.529 -5.735 3.138; C -1.669 -0.790 2.469; O -1.202 0.012 3.297; O -1.267 -0.936 1.269; H -2.661 -2.971 1.211; H -3.690 -1.671 0.957; H -3.625 -1.052 3.286; H -1.726 -3.456 3.494; H -1.805 -2.167 4.695; H -3.120 -4.011 5.518; H -4.200 -2.644 5.166; H -2.783 -5.317 2.447; H -3.024 -6.224 3.984; H -4.138 -6.477 2.601; O -0.466 -1.654 -1.274; O 1.519 -1.152 0.833; O -1.658 1.008 -0.714; O 1.226 0.814 -1.199; O 0.203 1.430 1.497; H -4.175 -2.971 1.942; H -1.292 -1.546 -1.825; H 0.256 -1.915 -1.901; H 1.273 -2.022 1.263; H 2.268 -1.312 0.205; H -2.509 0.553 -0.467; H -1.720 1.140 -1.704; H 2.082 0.343 -1.259; H 1.119 1.787 1.681; H -0.177 1.053 2.332; O 0.784 -3.418 2.014; H 0.036 -3.710 1.438; H 1.447 -4.122 1.954; O -3.905 -0.452 -0.342; H -3.711 -0.881 -1.204; H -4.774 0.003 -0.444; O -2.720 -1.332 -2.686; H -2.520 -0.460 -3.115; H -2.924 -1.954 -3.400; O -1.311 -3.801 0.301; H -1.005 -3.108 -0.330; H -1.448 -4.604 -0.223; O 2.592 2.561 1.773; H 3.331 1.934 1.792; H 2.574 2.916 0.848; O 0.746 1.123 -3.842; H 1.067 0.318 -4.276; H 0.938 0.991 -2.875; O -3.283 3.195 -4.570; H -4.000 2.884 -5.144; H -3.719 3.792 -3.940; O -6.314 0.861 -0.502; H -6.240 1.729 -0.929; H -7.000 0.398 -1.008; O 3.273 -1.175 -1.199; H 2.830 -1.705 -1.901; H 4.220 -1.374 -1.252; O -1.912 1.136 -3.364; H -0.975 1.162 -3.686; H -2.400 1.877 -3.796; O 2.092 3.343 -0.788; H 2.814 3.497 -1.415; H 1.747 2.436 -1.005; O 1.545 -2.409 -2.947; H 1.589 -3.366 -3.103; H 1.489 -2.010 -3.831"}], "run_times": ["a search by a learned potential (OrbMol-v2, with a cheap continuum), with single points by B3LYP-D4 in C-PCM water in PySCF, 2 runs (3 to 22 atoms): 18 to 140 s each on 8 vCPUs (AMD EPYC, Intel Xeon).", "relaxation of the likeliest forms by B3LYP-D4 in C-PCM water, in PySCF, 2 runs (19 to 22 atoms): 554 to 594 s each on 8 vCPUs (AMD EPYC).", "a search by a learned potential (OrbMol-v2, with a cheap continuum), with single points and forces by B3LYP-D4 in C-PCM water in PySCF (22 atoms): 166 s on 8 vCPUs (AMD EPYC).", "relaxation of the likeliest forms by B3LYP-D4 in C-PCM water, in PySCF (3 atoms): 17 s on 4 vCPUs (AMD EPYC).", "vibrations by B3LYP-D4 in C-PCM water, in PySCF (3 atoms): 5 s on 4 vCPUs (AMD EPYC).", "def2-TZVPD single points in PySCF, in four functionals in SMD water, and in ωB97M-V also in C-PCM and a vacuum, 7 runs (3 to 22 atoms): 11 to 854 s each on 4 vCPUs (AMD EPYC, Intel Xeon).", "vibrations by B3LYP-D4 in C-PCM water, in PySCF, 2 runs (19 atoms): 257 to 302 s each on 16 vCPUs (AMD EPYC).", "a search of outer waters by a learned potential (OrbMol-v2, with a cheap continuum), 8 runs (55 to 71 atoms): 582 to 1,822 s each on 32 vCPUs (AMD EPYC, Intel Xeon).", "relaxation with outer waters by B3LYP-D4 in C-PCM water, in PySCF, 6 runs (55 atoms): 592 to 1,444 s each on 16 vCPUs (AMD EPYC, Intel Xeon).", "vibrations with outer waters by B3LYP-D4 in C-PCM water, in PySCF, 23 runs (55 to 71 atoms): 1,480 to 5,177 s each on 32 vCPUs (AMD EPYC, Intel Xeon).", "def2-TZVPD single points in PySCF, in three functionals in SMD water, 6 runs (55 atoms): 1,135 to 1,897 s each on 16 vCPUs (AMD EPYC).", "a search by a learned potential (OrbMol-v2, with a cheap continuum), with single points by B3LYP-D4 in C-PCM water in PySCF (19 atoms): 144 s on 16 vCPUs (AMD EPYC).", "a search by a learned potential (OrbMol-v2, with a cheap continuum), with single points and forces by B3LYP-D4 in C-PCM water in PySCF, 2 runs (35 atoms): 2,733 to 3,351 s each on 16 vCPUs (AMD EPYC).", "relaxation of the likeliest forms by B3LYP-D4 in C-PCM water, in PySCF, 3 runs (35 atoms): 829 to 2,465 s each on 16 vCPUs (AMD EPYC, Intel Xeon).", "a search by a learned potential (OrbMol-v2, with a cheap continuum and a closed-shell stand-in for the centre), with single points and forces by B3LYP-D4 in C-PCM water in PySCF (35 atoms): 1,435 s on 16 vCPUs (AMD EPYC).", "def2-TZVPD single points in PySCF, in four functionals in SMD water, and in ωB97M-V also in C-PCM and a vacuum, 10 runs (29 to 35 atoms): 1,484 to 2,435 s each on 8 vCPUs (AMD EPYC, Intel Xeon).", "vibrations by B3LYP-D4 in C-PCM water, in PySCF, 5 runs (29 to 35 atoms): 906 to 1,516 s each on 32 vCPUs (AMD EPYC, Intel Xeon).", "relaxation with outer waters by B3LYP-D4 in C-PCM water, in PySCF, 2 runs (68 to 71 atoms): 1,454 to 2,179 s each on 32 vCPUs (AMD EPYC).", "def2-TZVPD single points in PySCF, in three functionals in SMD water (71 atoms): 2,147 s on 60 vCPUs (AMD EPYC).", "def2-TZVPD single points in PySCF, in three functionals in SMD water (68 atoms): 2,009 s on 32 vCPUs (AMD EPYC)."]}